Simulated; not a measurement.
{"formula": "RbEr2Cu3Se5", "space_group": "Cmcm", "property": "relaxed structure and formation energy", "method": {"name": "r²SCAN", "program": "our DFT code", "known_error": "On compounds of trivalent lanthanides with 4f in the core in our tests, it missed measured volumes by 1.5% and five formation enthalpies by 0.1 eV per atom on average. Its competing phases and elements may have used any of our builds. Put on one zero, their energies agreed within 0.13 meV per atom in nine of ten, but about one magnetic run in fifty ended in another state."}, "notes": ["A learned potential took the relaxation's first steps, and DFT finished it. No distortion of lower symmetry was looked for, except any that an order of spins or orbitals brings, so the crystal may be unstable against one.", "The hull is built from a list of measured and predicted phases of these elements, in the same method. Most of those were relaxed by a learned potential and then loosely by DFT, which in a few left the potential's cell as it was.", "A label such as Cu1 counts that element's sites, in the structure's order.", "The formation energy is relative to bcc Rb, hcp Er (taken without spin, though weak 5d moments would lower that metal by about 20 meV per atom in r²SCAN with 4f frozen), fcc Cu and trigonal Se.", "Our list of phases has no other structure of this formula, so none was compared.", "Er is calculated as trivalent, with its 4f electrons held in the core, so their moment and levels are left out. Its PAW file is pslibrary's, regenerated with an added f projector that was set by agreement with VASP.", "Holding 4f in the core leaves false steps in formation energy from one lanthanide to the next. The energy above the hull mostly cancels these steps. A frozen 4f shell overstates the lanthanides' contraction. In our r²SCAN tests against measured cells, insulators' volumes were typically 2% too large with Pr or Nd and 1 to 2% too small with Dy to Tm, against 0.5% too large with Y, La or Lu.", "r²SCAN puts Cu's and Ag's filled d levels too high, so such a compound's gap is typically 0.6 to 1.1 eV too narrow, and can close."], "values": {"formation_energy_eV_per_atom": -1.311, "energy_above_hull_meV_per_atom": 1, "band_gap_eV": 1.44, "gap_is_direct": false, "least_direct_gap_eV": 1.57, "density_g_per_cm3": 6.68, "volume_Å3_per_atom": 22.71, "magnetic_order_without_4f_moments": "none", "dimensions_of_bonding": 3, "is_polar": false, "nearest_neighbours_Å": {"Cu–Se": 2.39, "Er–Se": 2.77, "Rb–Se": 3.41}, "neighbours": {"Rb": "8 Se (2 at 3.41, 2 at 3.46 and 4 at 3.53 Å)", "Er": "6 Se at 2.77 to 2.90 Å [ErSe₆ octahedron, angles 87 to 93°]", "Cu1": "4 Se (2 at 2.39 and 2 at 2.66 Å) [CuSe₄ tetrahedron, uneven bonds, angles 106 to 117°]", "Cu2": "4 Se (2 at 2.47, 1 at 2.51 and 1 at 2.54 Å) and 1 Cu at 2.59 Å [CuSe₄ tetrahedron, angles 104 to 118°]", "Se1": "2 Cu at 2.39 Å (117° apart), 2 Er at 2.77 Å and 2 Rb at 3.46 Å", "Se2": "2 Cu at 2.47 Å (111° apart), 3 Er (1 at 2.80 and 2 at 2.90 Å) and 1 Rb at 3.41 Å", "Se3": "3 Cu (1 at 2.51, 1 at 2.54 and 1 at 2.66 Å), 2 Er at 2.82 Å and 2 Rb at 3.53 Å"}, "shortest_distances_of_other_pairs_Å": {"Er–Cu": 3.32, "Rb–Cu": 3.76}, "lowest_mixture_of_other_formulas": [{"formula": "RbEr2CuSe4", "space_group": "Cmcm", "share_of_atoms": 0.727, "formation_energy_eV_per_atom": -1.744, "structure_is_by_analogy": true}, {"formula": "Cu3Se2", "space_group": "P-42_1m", "share_of_atoms": 0.227, "formation_energy_eV_per_atom": -0.191, "structure_is_from": "the Materials Project"}, {"formula": "Cu", "share_of_atoms": 0.045}], "energy_above_that_mixture_meV_per_atom": 1}, "measured": ["Measured at an unlisted temperature: a = 4.089 Å, b = 14.498 Å and c = 16.977 Å (Jiegon Huaxue 21, 497, 2002; COD 1532430). The relaxed volume is 0.7% smaller. In the measured cell, the relaxed fractional coordinates put every atom within 0.05 Å of its measured place.", "Measured: volume 22.87 Å³/atom (diffraction)."], "structure": {"cell": {"a": 4.079, "b": 14.421, "c": 16.991}, "sites": [["Rb", "4c", 0, 0.0612, 0.25], ["Er", "8f", 0, 0.1929, 0.5928], ["Cu", "4c", 0, 0.3423, 0.25], ["Cu", "8f", 0, 0.4174, 0.5301], ["Se", "4c", 0, 0.7554, 0.25], ["Se", "8f", 0, 0.1665, 0.0702], ["Se", "8f", 0, 0.4388, 0.1163]], "relaxed_in": "r²SCAN", "before_relaxation": {"source": "a measured one from the Crystallography Open Database", "space_group": "Cmcm", "cell": {"a": 4.089, "b": 14.498, "c": 16.977}, "sites": [["Rb", "4c", 0, 0.0617, 0.25], ["Er", "8f", 0, 0.1922, 0.5932], ["Cu", "4c", 0, 0.3433, 0.25], ["Cu", "8f", 0, 0.4171, 0.5325], ["Se", "4c", 0, 0.7541, 0.25], ["Se", "8f", 0, 0.1689, 0.0709], ["Se", "8f", 0, 0.4388, 0.1164]]}}, "notes_on_the_results": {"notes": ["Through its 6 Se, Er shares edges with 4 Er and 5 Cu, and corners with 1 Er (Er–Se–Er 149°) and 4 Cu. Through its 4 Se, Cu1 shares edges with 4 Er, and corners with 6 Cu (Cu–Se–Cu 117 to 157°). Through its 4 Se, Cu2 shares edges with 3 Er and 1 Cu, and corners with 4 Er and 4 Cu (Cu–Se–Cu 111 to 157°). That count leaves out Rb.", "The relaxed crystal is itself among the listed phases, one from the Materials Project, and the Materials Project or the COD lists a sample in its space group.", "No moments survive from a start with parallel spins.", "The band gap is indirect, from Γ to the zone-boundary point k = (0, 1, 0). The least direct gap lies at the zone-boundary point k = (0, 1, 0). Here k is in the reciprocal axes of the conventional cell."]}, "run_times": {"relaxation_and_ground_state": ["The learned potential PET-OMat, first guess at the structure, which DFT may not use (22 atoms): 8 s on 4 vCPUs (Intel Xeon).", "Our DFT code, r²SCAN single point (22 atoms, 20 k-points, spin-polarised): 39 s on 4 vCPUs (AMD EPYC).", "Our DFT code, r²SCAN single point (22 atoms, 96 k-points): 21 s on 16 vCPUs (AMD EPYC).", "Our DFT code, r²SCAN relaxation (22 atoms, 20 k-points, 5 steps): 14 s on 16 vCPUs (AMD EPYC).", "Our DFT code, r²SCAN single point with band energies (22 atoms, 20 k-points, bands at 60 k-points): 23 s on 16 vCPUs (AMD EPYC).", "Our DFT code, r²SCAN single point with band energies (22 atoms, 20 k-points, bands at 10 k-points): 28 s on 4 vCPUs (AMD EPYC).", "Together these used 20 vCPU-minutes."]}}